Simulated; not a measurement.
{"material": "ReO₃ on diamond(001)", "family": "contacts to diamond", "design": {"semiconductor": "diamond", "face": "(001)", "contact": "ReO3", "termination": null}, "name": "ReO₃ on diamond(001)", "semiconductor": "diamond", "semiconductor_face": "(001)", "contact": "ReO3", "contact_structure": "relaxed from COD 1010031", "contact_space_group": "Pm-3m", "spin": "none, so any magnetic order is left out", "terminating_element": null, "segregated_element": null, "method": "Periodic cells of alternating semiconductor and contact, each with two interfaces and its own orientation of the contact, which takes the strain. The learned potential PET-MAD chose each cell's endings and arrangement. Our DFT code then relaxed all but the semiconductor's middle in r²SCAN (PAW, 480 eV). A barrier joins r²SCAN's Fermi level to the bulk's HSE06 band edges through the electrostatic potential in that middle, with spin–orbit coupling in the valence edge. It and the interface energy are means of the cell's two interfaces. The interface energy is against the bulk semiconductor and the strained contact, whose strain energy is the learned potential's, at the chemical potentials given, which are in the middle of any range that is left free, and against the pure element for any added atoms. That with no reservoir has each cell at the potentials that favour it least, of those that the two crystals allow. A relaxation has settled once its forces are under 0.12 eV/Å and the next step promises under 0.03 eV, or once they are under 0.35 eV/Å and two steps have gained under 0.03 eV.", "check_against_measurements": {"summary": "This method failed its comparison with measurements on such contacts. Against published hole barriers of 38 contacts on bare or terminated diamond, it was 0.62 eV off (root mean square), and 0.31 eV too high on average. The difference between two contacts or terminations was 0.66 eV off, which ties with the 0.67 eV of predicting none. Compounds and interface energies are unchecked. That comparison came before terminated faces were made to keep their order, and a rerun of most of those cases was no better. The calculated gap is 5.30 eV, against a measured 5.47 (as quoted by Baumann and Nemanich, Journal of Applied Physics 83, 2072, 1998). So these values are this method's, and aren't known to be a real contact's.", "properties": {}}, "notes": ["every interface is clean and at 0 K; the search lets the outer 3 to 4 Å of each crystal mix, which for a reactive metal can take up most or all of the contact, as that may be only 11 Å thick", "the search is short and can miss the lowest arrangement, and the barriers have no image lowering or band bending", "the k-mesh is shifted to leave out the zone's centre, so states at a band's very edge aren't sampled; a negative barrier means that the Fermi level lies in the band, and its size is rough", "VASP supplied the band edges' small steps from the k-mesh to the true extrema, and the spin–orbit shift"], "caution": "Some of these results are doubtful; see the notes after them.", "electron_barrier_eV": 3.73, "hole_barrier_eV": 1.57, "hse06_band_gap_eV": 5.3, "interface_energy_J_per_m2": 1.69, "interface_energy_with_no_reservoir_J_per_m2": 4.29, "values_are": "means over the cells", "cells_without_a_result": 0, "barrier_standard_error_eV": 0.18, "barrier_standard_error_is": "from the difference between a cell's two interfaces", "chemical_potentials_against_the_elements_eV": {"C": 0.0, "Re": -3.53, "O": -1.18}, "cells": [{"contact_face": "(100)", "contact_strains_percent": [-4.9, -4.9], "area_angstrom2": 25.4, "formula": "C78O22Re4", "electron_barrier_eV": 3.79, "hole_barrier_eV": 1.51, "interface_energy_J_per_m2": 0.61, "k_mesh": [6, 6, 1], "largest_force_eV_per_angstrom": 0.112, "relaxation_settled": true, "thickest_mixed_layer_angstrom": 0.2, "contact_atoms": 26, "contact_atoms_over_3.6_angstrom_from_the_semiconductors": 18, "structure_from_the_learned_potential": {"lattice_angstrom": [[5.035, 0.0, 0.0], [0.0, 5.035, 0.0], [-0.531, 0.983, 33.343]], "species": ["O", "O", "O", "O", "O", "C", "C", "C", "O", "C", "C", "C", "C", "C", "C", "C", "C", "C", "C", "C", "C", "C", "C", "C", "C", "C", "C", "C", "C", "C", "C", "C", "C", "C", "C", "C", "C", "C", "C", "C", "C", "C", "C", "C", "C", "C", "C", "C", "C", "C", "C", "C", "C", "C", "C", "C", "C", "C", "C", "C", "C", "C", "C", "C", "C", "C", "C", "C", "C", "C", "C", "C", "C", "C", "C", "C", "C", "C", "C", "C", "C", "O", "C", "C", "C", "O", "O", "O", "O", "O", "Re", "Re", "O", "O", "O", "O", "O", "O", "Re", "Re", "O", "O", "O", "O"], "cartesian_positions_angstrom": [[2.468, 2.536, -12.09], [-0.054, 1.324, -12.078], [2.511, 0.002, -8.315], [3.798, 2.522, -7.92], [1.25, 2.52, -7.919], [5.038, 2.52, -7.122], [2.516, 0.001, -7.13], [2.52, 2.52, -7.106], [5.038, 0.001, -6.993], [2.517, 3.773, -6.246], [2.518, 1.266, -6.247], [5.036, 1.234, -6.206], [-0.001, 3.804, -6.204], [3.772, 3.78, -5.338], [1.26, 3.78, -5.337], [1.262, 1.256, -5.338], [3.774, 1.256, -5.338], [3.776, 2.518, -4.449], [1.259, 2.517, -4.449], [3.771, 5.035, -4.448], [1.265, 0.0, -4.448], [2.518, 2.518, -3.561], [2.518, 0.0, -3.561], [0.0, 2.518, -3.561], [0.0, 0.0, -3.561], [2.518, 3.777, -2.67], [2.518, 1.259, -2.67], [0.0, 3.777, -2.67], [0.0, 1.259, -2.67], [3.777, 1.259, -1.78], [3.777, 3.777, -1.78], [1.259, 1.259, -1.78], [1.259, 3.777, -1.78], [3.777, 2.518, -0.89], [3.777, 5.036, -0.89], [1.259, 2.518, -0.89], [1.259, 5.036, -0.89], [0.0, 0.0, 0.0], [0.0, 2.518, 0.0], [2.518, 0.0, 0.0], [2.518, 2.518, 0.0], [0.0, 1.259, 0.89], [0.0, 3.777, 0.89], [2.518, 1.259, 0.89], [2.518, 3.777, 0.89], [1.259, 3.777, 1.78], [1.259, 1.259, 1.78], [3.777, 3.777, 1.78], [3.777, 1.259, 1.78], [1.259, 0.0, 2.67], [1.259, 2.518, 2.67], [3.777, 0.0, 2.67], [3.777, 2.518, 2.67], [2.518, 2.518, 3.561], [2.518, 0.0, 3.561], [5.036, 2.518, 3.561], [5.036, 0.0, 3.561], [2.516, 3.776, 4.449], [2.516, 1.259, 4.449], [5.034, 1.259, 4.448], [5.035, 3.776, 4.449], [3.775, 1.26, 5.336], [3.776, 3.776, 5.336], [1.258, 3.776, 5.339], [1.257, 1.258, 5.338], [3.775, -0.0, 6.222], [1.256, 2.516, 6.227], [3.775, 2.518, 6.227], [1.258, 5.035, 6.228], [5.028, 5.034, 7.113], [2.516, 2.518, 7.116], [2.523, -0.0, 7.113], [5.032, 2.517, 7.116], [2.519, 3.78, 8.004], [2.519, 1.255, 8.003], [5.03, 1.255, 8.003], [5.029, 3.779, 8.004], [1.257, 1.231, 8.87], [1.256, 3.804, 8.871], [3.774, 3.772, 8.914], [3.774, 1.264, 8.914], [1.255, 0.001, 9.659], [3.775, 2.518, 9.773], [1.257, 2.518, 9.786], [3.775, -0.001, 9.801], [2.503, 2.517, 10.587], [0.015, 2.517, 10.587], [3.773, 5.035, 10.987], [3.704, 2.304, 14.541], [1.186, 3.532, 14.533], [1.035, 4.191, 16.088], [3.551, 1.633, 16.093], [2.138, 2.504, 16.654], [5.363, 0.729, 15.71], [2.845, 0.061, 15.707], [4.662, 3.319, 16.655], [1.561, 4.648, 17.899], [4.072, 1.18, 17.905], [2.091, 4.199, 19.705], [4.607, 1.641, 19.71], [3.504, 3.33, 19.14], [5.314, 0.068, 20.093], [2.794, 0.734, 20.099], [6.02, 2.505, 19.143]]}, "structure_relaxed_in_r2scan": {"lattice_angstrom": [[5.035, 0.0, 0.0], [0.0, 5.035, 0.0], [-0.554, 0.982, 33.251]], "species": ["O", "O", "O", "O", "O", "C", "C", "C", "O", "C", "C", "C", "C", "C", "C", "C", "C", "C", "C", "C", "C", "C", "C", "C", "C", "C", "C", "C", "C", "C", "C", "C", "C", "C", "C", "C", "C", "C", "C", "C", "C", "C", "C", "C", "C", "C", "C", "C", "C", "C", "C", "C", "C", "C", "C", "C", "C", "C", "C", "C", "C", "C", "C", "C", "C", "C", "C", "C", "C", "C", "C", "C", "C", "C", "C", "C", "C", "C", "C", "C", "C", "O", "C", "C", "C", "O", "O", "O", "O", "O", "Re", "Re", "O", "O", "O", "O", "O", "O", "Re", "Re", "O", "O", "O", "O"], "cartesian_positions_angstrom": [[2.471, 2.528, -12.02], [-0.047, 1.331, -12.016], [2.519, 0.0, -8.336], [3.792, 2.519, -7.933], [1.237, 2.52, -7.926], [5.03, 2.52, -7.129], [2.519, 0.0, -7.149], [2.516, 2.518, -7.115], [5.036, 0.003, -6.99], [2.517, 3.773, -6.258], [2.518, 1.263, -6.259], [5.035, 1.23, -6.209], [-0.001, 3.811, -6.21], [3.772, 3.78, -5.341], [1.261, 3.78, -5.341], [1.263, 1.256, -5.342], [3.773, 1.257, -5.341], [3.776, 2.519, -4.452], [1.26, 2.518, -4.452], [3.77, 5.037, -4.45], [1.266, 0.0, -4.45], [2.518, 2.518, -3.561], [2.518, 0.0, -3.561], [0.0, 2.518, -3.561], [0.0, 0.0, -3.561], [2.518, 3.777, -2.67], [2.518, 1.259, -2.67], [0.0, 3.777, -2.67], [0.0, 1.259, -2.67], [3.777, 1.259, -1.78], [3.777, 3.777, -1.78], [1.259, 1.259, -1.78], [1.259, 3.777, -1.78], [3.777, 2.518, -0.89], [3.777, 5.036, -0.89], [1.259, 2.518, -0.89], [1.259, 5.036, -0.89], [0.0, 0.0, 0.0], [0.0, 2.518, 0.0], [2.518, 0.0, 0.0], [2.518, 2.518, 0.0], [0.0, 1.259, 0.89], [0.0, 3.777, 0.89], [2.518, 1.259, 0.89], [2.518, 3.777, 0.89], [1.259, 3.777, 1.78], [1.259, 1.259, 1.78], [3.777, 3.777, 1.78], [3.777, 1.259, 1.78], [1.259, 0.0, 2.67], [1.259, 2.518, 2.67], [3.777, 0.0, 2.67], [3.777, 2.518, 2.67], [2.518, 2.518, 3.561], [2.518, 0.0, 3.561], [5.036, 2.518, 3.561], [5.036, 0.0, 3.561], [2.517, 3.776, 4.451], [2.517, 1.259, 4.451], [5.036, 1.259, 4.451], [5.035, 3.776, 4.451], [3.776, 1.258, 5.34], [3.776, 3.777, 5.341], [1.258, 3.777, 5.343], [1.259, 1.259, 5.343], [3.776, -0.0, 6.229], [1.259, 2.518, 6.234], [3.776, 2.518, 6.232], [1.258, 5.035, 6.234], [5.027, 5.036, 7.122], [2.519, 2.517, 7.124], [2.524, -0.0, 7.121], [5.034, 2.518, 7.123], [2.522, 3.779, 8.013], [2.523, 1.256, 8.013], [5.032, 1.256, 8.013], [5.032, 3.779, 8.013], [1.26, 1.226, 8.881], [1.259, 3.81, 8.881], [3.777, 3.771, 8.93], [3.777, 1.261, 8.93], [1.259, 0.0, 9.665], [3.777, 2.516, 9.786], [1.26, 2.518, 9.798], [3.777, -0.001, 9.822], [2.5, 2.518, 10.599], [0.02, 2.518, 10.598], [3.776, 5.034, 11.008], [3.717, 2.305, 14.538], [1.2, 3.512, 14.535], [1.012, 4.186, 16.078], [3.53, 1.631, 16.079], [2.105, 2.47, 16.636], [5.351, 0.725, 15.706], [2.834, 0.056, 15.706], [4.623, 3.348, 16.635], [1.557, 4.604, 17.886], [4.077, 1.218, 17.886], [2.107, 4.19, 19.692], [4.624, 1.636, 19.694], [3.532, 3.353, 19.134], [5.321, 0.062, 20.069], [2.802, 0.729, 20.069], [6.048, 2.473, 19.134]]}}, {"contact_face": "(110)", "contact_strains_percent": [0.8, -4.9], "area_angstrom2": 38.0, "formula": "C120O36Re10", "electron_barrier_eV": 3.67, "hole_barrier_eV": 1.62, "interface_energy_J_per_m2": 2.77, "rough_electron_barriers_at_the_semiconductors_upper_and_lower_faces_from_the_field_in_its_middle_eV": [4.04, 3.31], "k_mesh": [6, 4, 1], "largest_force_eV_per_angstrom": 0.326, "relaxation_settled": true, "thickest_mixed_layer_angstrom": 0.0, "contact_atoms": 46, "contact_atoms_over_3.6_angstrom_from_the_semiconductors": 29, "structure_from_the_learned_potential": {"lattice_angstrom": [[5.035, 0.0, 0.0], [0.0, 7.553, 0.0], [1.424, -1.714, 32.424]], "species": ["O", "O", "O", "O", "O", "Re", "Re", "O", "O", "O", "O", "O", "O", "C", "C", "C", "C", "C", "C", "C", "C", "C", "C", "C", "C", "C", "C", "C", "C", "C", "C", "C", "C", "C", "C", "C", "C", "C", "C", "C", "C", "C", "C", "C", "C", "C", "C", "C", "C", "C", "C", "C", "C", "C", "C", "C", "C", "C", "C", "C", "C", "C", "C", "C", "C", "C", "C", "C", "C", "C", "C", "C", "C", "C", "C", "C", "C", "C", "C", "C", "C", "C", "C", "C", "C", "C", "C", "C", "C", "C", "C", "C", "C", "C", "C", "C", "C", "C", "C", "C", "C", "C", "C", "C", "C", "C", "C", "C", "C", "C", "C", "C", "C", "C", "C", "C", "C", "C", "C", "C", "C", "C", "C", "C", "C", "C", "C", "C", "C", "C", "C", "C", "C", "O", "O", "O", "O", "O", "O", "Re", "Re", "O", "O", "O", "O", "O", "O", "O", "Re", "Re", "O", "O", "O", "O", "O", "O", "Re", "Re", "O", "O", "O", "O", "O", "O", "Re", "Re"], "cartesian_positions_angstrom": [[2.393, 7.289, -12.5], [1.058, 2.153, -12.547], [3.61, 2.181, -12.565], [2.184, 4.49, -12.39], [4.603, 5.643, -12.274], [2.878, 6.0, -11.536], [2.34, 2.862, -11.437], [3.622, 3.784, -10.215], [1.477, 6.204, -10.213], [1.196, 3.633, -10.091], [3.923, 6.413, -10.036], [2.46, 1.284, -9.761], [5.007, 1.26, -9.66], [3.333, 3.776, -8.873], [1.74, 6.274, -8.87], [3.804, 1.261, -8.853], [1.226, 1.259, -8.862], [1.656, 3.749, -8.817], [3.382, 6.316, -8.784], [3.731, 2.518, -8.019], [1.338, 5.025, -8.028], [1.309, 7.541, -8.04], [3.701, 5.03, -8.022], [3.735, 0.004, -7.985], [1.296, 2.508, -7.987], [0.001, 5.03, -7.2], [5.033, 2.541, -7.152], [5.046, 7.521, -7.157], [2.517, 2.478, -7.067], [2.516, 0.038, -7.074], [2.518, 5.027, -7.05], [5.042, 6.277, -6.258], [0.003, 1.255, -6.258], [-0.003, 3.782, -6.258], [2.524, 6.302, -6.202], [2.519, 3.765, -6.198], [2.519, 1.255, -6.182], [1.261, 6.295, -5.339], [3.792, 1.255, -5.336], [3.789, 6.294, -5.338], [3.783, 3.774, -5.337], [1.248, 1.264, -5.334], [1.25, 3.777, -5.342], [3.783, 5.032, -4.45], [3.786, 2.514, -4.448], [1.253, 5.034, -4.45], [1.25, 2.521, -4.448], [1.25, 7.556, -4.45], [3.785, 0.0, -4.448], [2.518, 0.0, -3.561], [2.518, 2.518, -3.561], [2.518, 5.036, -3.561], [0.0, 0.0, -3.561], [0.0, 2.518, -3.561], [0.0, 5.036, -3.561], [2.518, 1.259, -2.67], [2.518, 3.777, -2.67], [2.518, 6.294, -2.67], [0.0, 1.259, -2.67], [0.0, 3.777, -2.67], [5.036, 6.294, -2.67], [3.777, 6.294, -1.78], [3.777, 1.259, -1.78], [3.777, 3.777, -1.78], [1.259, 6.294, -1.78], [1.259, 1.259, -1.78], [1.259, 3.777, -1.78], [3.777, 7.553, -0.89], [3.777, 2.518, -0.89], [3.777, 5.036, -0.89], [1.259, 7.553, -0.89], [1.259, 2.518, -0.89], [1.259, 5.036, -0.89], [0.0, 5.036, 0.0], [0.0, 0.0, 0.0], [0.0, 2.518, 0.0], [2.518, 5.036, 0.0], [2.518, 0.0, 0.0], [2.518, 2.518, 0.0], [0.0, 6.294, 0.89], [0.0, 1.259, 0.89], [0.0, 3.777, 0.89], [2.518, 6.294, 0.89], [2.518, 1.259, 0.89], [2.518, 3.777, 0.89], [1.259, 3.777, 1.78], [1.259, 6.294, 1.78], [1.259, 1.259, 1.78], [3.777, 3.777, 1.78], [3.777, 6.294, 1.78], [3.777, 1.259, 1.78], [1.259, 5.036, 2.67], [1.259, 7.553, 2.67], [1.259, 2.518, 2.67], [3.777, 5.036, 2.67], [3.777, 7.553, 2.67], [3.777, 2.518, 2.67], [2.518, 2.518, 3.561], [2.518, 5.036, 3.561], [2.518, 0.0, 3.561], [5.036, 2.518, 3.561], [5.036, 5.036, 3.561], [5.036, 0.0, 3.561], [0.006, 1.258, 4.446], [0.006, 3.78, 4.452], [0.006, 6.291, 4.449], [2.504, 6.292, 4.448], [2.502, 1.258, 4.448], [2.509, 3.78, 4.455], [3.778, 3.776, 5.304], [3.774, 1.26, 5.288], [3.774, 6.292, 5.291], [1.254, 6.295, 5.383], [1.254, 3.787, 5.387], [1.251, 1.265, 5.382], [3.775, 7.548, 6.138], [3.773, 2.512, 6.154], [3.772, 5.045, 6.162], [1.244, 2.527, 6.305], [1.257, 7.553, 6.302], [1.246, 5.044, 6.322], [4.948, 7.554, 7.113], [2.6, 7.547, 7.108], [2.582, 2.514, 7.107], [4.95, 2.522, 7.142], [2.586, 5.041, 7.134], [4.947, 5.038, 7.158], [2.933, 3.768, 7.911], [4.606, 1.256, 7.928], [2.922, 1.253, 7.907], [4.598, 6.31, 7.967], [2.94, 6.298, 7.969], [4.571, 3.779, 7.956], [2.487, 3.724, 9.195], [-0.08, 1.235, 9.238], [2.539, 1.199, 9.205], [2.596, 6.323, 9.299], [4.943, 6.365, 9.299], [4.927, 3.797, 9.297], [3.752, 0.088, 10.266], [3.65, 3.692, 10.692], [3.645, 2.08, 11.272], [-0.013, -0.029, 11.614], [2.264, 4.493, 11.517], [2.473, 7.46, 11.602], [4.824, 4.288, 11.927], [1.249, 2.184, 12.779], [1.237, 5.928, 13.332], [1.261, 4.066, 13.131], [1.247, 0.241, 12.991], [2.757, 3.905, 14.166], [2.519, 0.406, 14.342], [5.26, 3.882, 14.644], [5.033, 0.437, 14.357], [3.742, 2.17, 15.907], [3.803, 5.927, 15.574], [3.762, 4.043, 15.711], [3.777, 0.286, 15.731], [4.641, 4.166, 17.438], [5.037, 0.17, 17.092], [2.224, 4.154, 16.816], [2.526, 0.151, 17.099], [1.259, 2.195, 18.269], [1.28, 5.904, 18.549], [1.175, 4.04, 18.284], [1.268, 0.243, 18.475]]}, "structure_relaxed_in_r2scan": {"lattice_angstrom": [[5.035, 0.0, 0.0], [0.0, 7.553, 0.0], [1.391, -1.737, 32.526]], "species": ["O", "O", "O", "O", "O", "Re", "Re", "O", "O", "O", "O", "O", "O", "C", "C", "C", "C", "C", "C", "C", "C", "C", "C", "C", "C", "C", "C", "C", "C", "C", "C", "C", "C", "C", "C", "C", "C", "C", "C", "C", "C", "C", "C", "C", "C", "C", "C", "C", "C", "C", "C", "C", "C", "C", "C", "C", "C", "C", "C", "C", "C", "C", "C", "C", "C", "C", "C", "C", "C", "C", "C", "C", "C", "C", "C", "C", "C", "C", "C", "C", "C", "C", "C", "C", "C", "C", "C", "C", "C", "C", "C", "C", "C", "C", "C", "C", "C", "C", "C", "C", "C", "C", "C", "C", "C", "C", "C", "C", "C", "C", "C", "C", "C", "C", "C", "C", "C", "C", "C", "C", "C", "C", "C", "C", "C", "C", "C", "C", "C", "C", "C", "C", "C", "O", "O", "O", "O", "O", "O", "Re", "Re", "O", "O", "O", "O", "O", "O", "O", "Re", "Re", "O", "O", "O", "O", "O", "O", "Re", "Re", "O", "O", "O", "O", "O", "O", "Re", "Re"], "cartesian_positions_angstrom": [[2.356, 7.334, -12.494], [1.103, 2.211, -12.637], [3.647, 2.243, -12.579], [2.17, 4.535, -12.364], [4.54, 5.723, -12.324], [2.862, 6.034, -11.559], [2.354, 2.866, -11.476], [3.644, 3.805, -10.225], [1.463, 6.23, -10.207], [1.2, 3.623, -10.097], [3.907, 6.441, -10.051], [2.479, 1.293, -9.771], [5.022, 1.252, -9.661], [3.332, 3.782, -8.896], [1.738, 6.286, -8.875], [3.805, 1.271, -8.868], [1.232, 1.267, -8.866], [1.661, 3.744, -8.83], [3.376, 6.322, -8.801], [3.734, 2.529, -8.03], [1.335, 5.028, -8.041], [1.304, 7.552, -8.04], [3.703, 5.033, -8.039], [3.727, 0.015, -7.998], [1.299, 2.512, -7.989], [-0.0, 5.04, -7.213], [5.034, 2.549, -7.156], [5.035, 7.527, -7.167], [2.522, 2.482, -7.071], [2.512, 0.038, -7.071], [2.519, 5.032, -7.058], [5.037, 6.285, -6.265], [-0.002, 1.258, -6.264], [-0.003, 3.794, -6.265], [2.516, 6.3, -6.203], [2.52, 3.77, -6.204], [2.515, 1.26, -6.188], [1.253, 6.293, -5.34], [3.786, 1.258, -5.337], [3.784, 6.298, -5.342], [3.783, 3.779, -5.34], [1.245, 1.265, -5.339], [1.251, 3.773, -5.343], [3.782, 5.038, -4.451], [3.786, 2.518, -4.45], [1.253, 5.032, -4.451], [1.25, 2.518, -4.447], [1.248, 7.557, -4.452], [3.786, 0.003, -4.448], [2.518, 0.0, -3.561], [2.518, 2.518, -3.561], [2.518, 5.036, -3.561], [0.0, 0.0, -3.561], [0.0, 2.518, -3.561], [0.0, 5.036, -3.561], [2.518, 1.259, -2.67], [2.518, 3.777, -2.67], [2.518, 6.294, -2.67], [0.0, 1.259, -2.67], [0.0, 3.777, -2.67], [5.036, 6.294, -2.67], [3.777, 6.294, -1.78], [3.777, 1.259, -1.78], [3.777, 3.777, -1.78], [1.259, 6.294, -1.78], [1.259, 1.259, -1.78], [1.259, 3.777, -1.78], [3.777, 7.553, -0.89], [3.777, 2.518, -0.89], [3.777, 5.036, -0.89], [1.259, 7.553, -0.89], [1.259, 2.518, -0.89], [1.259, 5.036, -0.89], [0.0, 5.036, 0.0], [0.0, 0.0, 0.0], [0.0, 2.518, 0.0], [2.518, 5.036, 0.0], [2.518, 0.0, 0.0], [2.518, 2.518, 0.0], [0.0, 6.294, 0.89], [0.0, 1.259, 0.89], [0.0, 3.777, 0.89], [2.518, 6.294, 0.89], [2.518, 1.259, 0.89], [2.518, 3.777, 0.89], [1.259, 3.777, 1.78], [1.259, 6.294, 1.78], [1.259, 1.259, 1.78], [3.777, 3.777, 1.78], [3.777, 6.294, 1.78], [3.777, 1.259, 1.78], [1.259, 5.036, 2.67], [1.259, 7.553, 2.67], [1.259, 2.518, 2.67], [3.777, 5.036, 2.67], [3.777, 7.553, 2.67], [3.777, 2.518, 2.67], [2.518, 2.518, 3.561], [2.518, 5.036, 3.561], [2.518, 0.0, 3.561], [5.036, 2.518, 3.561], [5.036, 5.036, 3.561], [5.036, 0.0, 3.561], [0.005, 1.258, 4.448], [0.006, 3.779, 4.451], [0.005, 6.293, 4.451], [2.511, 6.291, 4.452], [2.506, 1.259, 4.448], [2.511, 3.78, 4.454], [3.779, 3.779, 5.304], [3.776, 1.254, 5.294], [3.778, 6.292, 5.3], [1.255, 6.287, 5.39], [1.255, 3.78, 5.392], [1.254, 1.256, 5.385], [3.774, 7.546, 6.146], [3.776, 2.513, 6.147], [3.78, 5.043, 6.164], [1.254, 2.517, 6.31], [1.251, 7.546, 6.311], [1.256, 5.036, 6.333], [4.949, 7.55, 7.126], [2.592, 7.548, 7.113], [2.588, 2.51, 7.115], [4.958, 2.516, 7.142], [2.592, 5.041, 7.141], [4.956, 5.038, 7.168], [2.938, 3.767, 7.92], [4.597, 1.256, 7.935], [2.932, 1.252, 7.925], [4.6, 6.307, 7.987], [2.95, 6.302, 7.973], [4.575, 3.773, 7.963], [2.489, 3.724, 9.197], [-0.087, 1.241, 9.249], [2.543, 1.218, 9.227], [2.602, 6.325, 9.303], [4.945, 6.367, 9.319], [4.896, 3.771, 9.305], [3.745, 0.097, 10.285], [3.63, 3.727, 10.72], [3.674, 2.119, 11.298], [-0.044, -0.017, 11.619], [2.196, 4.412, 11.506], [2.465, 7.51, 11.589], [4.746, 4.416, 11.916], [1.173, 2.216, 12.824], [1.225, 5.967, 13.284], [1.204, 4.106, 13.166], [1.23, 0.288, 13.037], [2.691, 3.951, 14.182], [2.52, 0.421, 14.357], [5.187, 3.979, 14.655], [5.034, 0.425, 14.423], [3.711, 2.212, 15.906], [3.732, 5.954, 15.676], [3.686, 4.074, 15.731], [3.752, 0.316, 15.778], [4.53, 4.179, 17.536], [4.98, 0.231, 17.169], [2.121, 4.164, 16.826], [2.464, 0.23, 17.116], [1.212, 2.256, 18.356], [1.243, 5.92, 18.573], [1.09, 4.089, 18.297], [1.252, 0.295, 18.526]]}}], "notes_on_the_results": {"notes": ["the search could add or remove atoms at the chemical potentials given, as if from a reservoir, and the interface energy includes what that gained; had the two crystals been their only source, with pure elements left over, the same cells would give 4.29 J/m², or less if those elements reacted in turn", "in cell 1 the thin contact has sheared, changed its structure or lost its order, as most atoms in its middle have left its crystal's sites, and the interface energy includes what that gained"]}, "run_times": ["structure search with the learned potential PET-MAD, 4 runs (104 to 233 atoms): 835 to 2,210 s each on 16 vCPUs (AMD EPYC).", "r²SCAN relaxation in our DFT code, 2 runs (104 to 166 atoms): 269 to 439 s each on 16 vCPUs (AMD EPYC, Intel Xeon).", "r²SCAN single point in our DFT code (104 atoms): 153 s on 16 vCPUs (AMD EPYC).", "r²SCAN single point in our DFT code (166 atoms): 135 s on 16 vCPUs (AMD EPYC)."]}